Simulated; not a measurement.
{"subject": "Diffusion of Zn along the (11-23)[1-100] symmetric tilt boundary of Ru (hcp)", "series": ["Solutes and the host's own atoms diffusing along the (11-23)[1-100] symmetric tilt boundary of Ru (hcp), in which the moving element changes", "Diffusion of Zn along grain boundaries of Ru (hcp), in which the boundary changes", "Diffusion of Zn along the (11-23)[1-100] symmetric tilt boundary of metals, in which the host changes"], "method": "Plane-wave PAW r²SCAN, at a cutoff of 450 eV, with no spin–orbit coupling, zero-point energy, tunnelling or entropy. The periodic cell has 156 sites and one defect, 9.2 Å from its images. Its size is fixed, as are the atoms at its second boundary, 13.0 Å away. The perfect crystal's cell has 96 sites, and meshes that are about as dense. A learned potential proposed the defect's forms and the hops between them, some of several atoms at once, within about 4.5 Å of the boundary. An optimiser of ours then relaxed on r²SCAN's forces the forms that might be lowest, and the forms and saddles of the lowest routes, aiming at 0.03 eV/Å, on 4 k-points and with a Gaussian smearing of 0.25 eV. Those runs had no spin. It passed by those of the host's hops that the potential, corrected by the case's DFT results, put about 0.3 eV or more under their route's top. Hops in which atoms pass from site to site in a ring round the cell were left out. Each relaxed hop was traced from end to end, in steps that move no atom by more than about 1 Å, so a short one may have no points but its ends and its top. No frequencies were calculated. Each energy is a single point on 25 k-points, with a search for lower electronic states, extrapolated from a smearing of 0.15 eV. There the program solves a few k-points and interpolates to the rest, and the search's trials take a coarser mesh. The other methods are such single points on r²SCAN's deciding structures, on 25 k-points, scaled to their own volume of Ru: PBEsol (360 eV, lengths × 0.9954) and RPBE (360 eV, lengths × 1.0116). Lengths, charges and moments are r²SCAN's. A route is a chain of hops that carries Zn on without end, at least partly along the named direction, and its migration barrier is its highest point over that defect's lowest form. A guest and its vacancy or extra atom travel together, within about half the cell's width, so routes on which they part are left out. Each activation energy counts from the lowest state in its own cell, so where the boundary binds the mover it can have a higher one than the crystal and still carry more. An activation energy adds the cost of forming that defect from the lowest state of Zn in the same cell, with the host's atoms taken from or given to the perfect crystal.", "known_errors": "In random cases without a gap, a second search, twice as hard and on another potential, changed the easiest direction's value by 0.03 eV on average (2% of the mean value), and by over 0.1 eV in 4 of 32, and the other direction's by 0.02 eV on average (1% of the mean value), and by over 0.1 eV in 3 of 32. In tests, mostly of metals' grain boundaries, a new search in a cell of about twice the area changed the easiest direction's value by 0.15 eV on average (8% of the mean value), and by over 0.1 eV in 7 of 12, and the other direction's by 0.13 eV on average (6% of the mean value), and by over 0.1 eV in 3 of 11. One ordered boundary or interface at 0 K isn't a real one, which is more disordered and has many routes.", "lab_check": "This sort missed its lab check, of activation energies in metals. Differences between guests in one metal were off by 0.41 eV, or 148% of their measured size. Differences between metals' self-diffusion were off by 0.50 eV, or 54% of their measured size. Most guests' measurements are of the triple product, which includes segregation, and were compared with the route's top over the guest in the perfect crystal. The median of three of our higher-energy boundaries stood for a polycrystal. Each was taken in its easiest direction, though a real polycrystal needs the harder ones too.", "clean_boundary": {"method": "r²SCAN", "crystal": "hcp", "disorientation_deg": 87.18, "energy_J_m2": 1.886, "excess_volume_A": 0.29, "work_of_separation_J_m2": 5.13, "roomiest_hole_radius_A": 2.09, "roomiest_hole_radius_in_the_bulk_A": 1.89, "repeat_in_coincidence_cells": 1, "found_by": "A search of 1,621 trials on interatomic potentials, ranked by the learned PET-MAD, varied the grains' slide, the boundary's number of atoms and its repeat, at the crystal's composition. r²SCAN relaxed the lowest candidates, and this is the lowest of those that ended soundly, or the simplest that ties with it."}, "in_the_perfect_crystal": [{"defect": "Zn on a site", "searched": {"PET-MAD": {"starts": 5, "forms": 1}, "r²SCAN": {"forms": 1}}, "forms": [{"form": "A", "Zn": {"neighbours_A": {"Ru": [2.67, 2.67, 2.67, 2.67, 2.67, 2.67, 2.72, 2.72, 2.72, 2.72, 2.72, 2.73]}, "next_atom_beyond_those_A": 3.78, "Voronoi_volume_A3": 13.8, "from_the_nearest_Ru_site_A": 0.0, "Bader_charge_e": 0.32}, "over_the_lowest_form_eV": {"r²SCAN": 0.0}}], "lowest_form_over_the_lowest_state_of_Zn_here_eV": {"r²SCAN": 0.0, "PBEsol": 0.0, "RPBE": 0.0}}, {"defect": "Zn in place of Ru, with one Ru vacancy", "searched": {"PET-MAD": {"starts": 40, "forms": 10, "paths": 32}, "r²SCAN": {"forms": 8, "paths": 2, "further_tops_looked_at": 4}}, "forms": [{"form": "A", "Zn": {"neighbours_A": {"Ru": [2.63, 2.63, 2.67, 2.67, 2.69, 2.71, 2.71, 2.71, 2.71, 2.75, 2.75]}, "next_atom_beyond_those_A": 3.73, "Voronoi_volume_A3": 15.0, "from_the_nearest_Ru_site_A": 0.06, "Bader_charge_e": 0.3}, "emptiest_Ru_site_before_it_was_emptied": {"neighbours_A": {"Ru": [2.64, 2.64, 2.64, 2.64, 2.64, 2.64, 2.7, 2.7, 2.7, 2.7, 2.7, 2.7]}, "next_atom_beyond_those_A": 3.78, "Voronoi_volume_A3": 13.5}, "nearest_atom_to_that_site_now_A": 2.58, "Zn_to_that_A": 2.58, "over_the_lowest_form_eV": {"r²SCAN": 0.0}}, {"form": "B", "Zn": {"neighbours_A": {"Ru": [2.65, 2.65, 2.65, 2.65, 2.68, 2.68, 2.69, 2.71, 2.74, 2.75, 2.8]}, "next_atom_beyond_those_A": 3.72, "Voronoi_volume_A3": 15.0, "from_the_nearest_Ru_site_A": 0.05, "Bader_charge_e": 0.29}, "emptiest_Ru_site_before_it_was_emptied": {"neighbours_A": {"Ru": [2.64, 2.64, 2.64, 2.64, 2.64, 2.64, 2.7, 2.7, 2.7, 2.7, 2.7, 2.7]}, "next_atom_beyond_those_A": 3.78, "Voronoi_volume_A3": 13.5}, "nearest_atom_to_that_site_now_A": 2.61, "Zn_to_that_A": 2.65, "over_the_lowest_form_eV": {"r²SCAN": 0.06}}], "lowest_form_over_the_lowest_state_of_Zn_here_eV": {"r²SCAN": 2.55, "PBEsol": 2.76, "RPBE": 2.38}, "main_hops": [{"hop": 1, "between_forms": ["A", "A"], "atoms_that_move_A": [["Zn", 2.51]], "Zn_at_the_top": {"neighbours_A": {"Ru": [2.44, 2.44, 2.44, 2.44]}, "next_atom_beyond_those_A": 2.98, "Voronoi_volume_A3": 17.3, "Bader_charge_e": 0.37}, "top_over_its_two_ends_eV": {"r²SCAN": [0.93, 0.93]}, "top_over_the_lowest_form_eV": {"r²SCAN": 0.93}}, {"hop": 2, "between_forms": ["A", "B"], "atoms_that_move_A": [["Ru", 2.63]], "Ru_at_the_top": {"neighbours_A": {"Ru": [2.43, 2.43, 2.46], "Zn": [2.5]}, "next_atom_beyond_those_A": 2.95, "Voronoi_volume_A3": 17.3, "Bader_charge_e": 0.01}, "top_over_its_two_ends_eV": {"r²SCAN": [2.16, 2.1]}, "top_over_the_lowest_form_eV": {"r²SCAN": 2.16}}], "lowest_route_in_any_direction": {"hops_in_a_repeat": 6, "repeat_A": 4.26, "highest_hop": 2, "migration_barrier_eV": {"r²SCAN": 2.16, "PBEsol": 2.23, "RPBE": 2.02}}}, {"defect": "Zn as an interstitial, or on a site beside an interstitial Ru atom", "not_calculated": "The learned potential put this defect's forms, and any routes that it found, over 1 eV above another's."}], "at_the_boundary": [{"defect": "Zn on a site", "searched": {"PET-MAD": {"starts": 25, "forms": 9}, "r²SCAN": {"forms": 3}}, "forms": [{"form": "A", "Zn": {"height_A": 0.0, "neighbours_A": {"Ru": [2.67, 2.67, 2.67, 2.67, 2.78, 2.78, 2.83, 2.83, 2.86, 2.86, 2.93, 2.93]}, "next_atom_beyond_those_A": 3.6, "Voronoi_volume_A3": 15.6, "from_the_nearest_Ru_site_A": 0.09, "Bader_charge_e": 0.35}, "over_the_lowest_form_eV": {"r²SCAN": 0.0}}], "lowest_form_over_the_lowest_state_of_Zn_here_eV": {"r²SCAN": 0.0, "PBEsol": 0.0, "RPBE": 0.0}}, {"defect": "Zn in place of Ru, with one Ru vacancy", "searched": {"PET-MAD": {"starts": 292, "forms": 281, "paths": 893}, "r²SCAN": {"forms": 40, "paths": 26, "further_tops_looked_at": 30}}, "forms": [{"form": "A", "Zn": {"height_A": 0.61, "neighbours_A": {"Ru": [2.51, 2.52, 2.53, 2.55, 2.68, 2.72, 2.78, 2.95, 2.98, 3.14]}, "next_atom_beyond_those_A": 3.2, "Voronoi_volume_A3": 15.7, "from_the_nearest_Ru_site_A": 0.09, "Bader_charge_e": 0.27}, "emptiest_Ru_site_before_it_was_emptied": {"height_A": 0.58, "neighbours_A": {"Ru": [2.49, 2.52, 2.54, 2.63, 2.68, 2.68, 2.74, 2.74, 2.78, 2.94, 3.2, 3.23]}, "next_atom_beyond_those_A": 3.66, "Voronoi_volume_A3": 14.6}, "nearest_atom_to_that_site_now_A": 2.34, "Zn_to_that_A": 2.68, "over_the_lowest_form_eV": {"r²SCAN": 0.0}}, {"form": "B", "Zn": {"height_A": 0.01, "neighbours_A": {"Ru": [2.62, 2.63, 2.65, 2.65, 2.77, 2.8, 2.81, 2.81, 2.83, 2.9, 2.98]}, "next_atom_beyond_those_A": 3.45, "Voronoi_volume_A3": 16.0, "from_the_nearest_Ru_site_A": 0.06, "Bader_charge_e": 0.33}, "emptiest_Ru_site_before_it_was_emptied": {"height_A": 1.21, "neighbours_A": {"Ru": [2.43, 2.57, 2.57, 2.61, 2.62, 2.67, 2.68, 2.68, 2.73, 2.92, 3.23]}, "next_atom_beyond_those_A": 3.66, "Voronoi_volume_A3": 14.2}, "nearest_atom_to_that_site_now_A": 2.2, "Zn_to_that_A": 5.07, "over_the_lowest_form_eV": {"r²SCAN": 0.01}}, {"form": "C", "Zn": {"height_A": 0.0, "neighbours_A": {"Ru": [2.67, 2.68, 2.69, 2.72, 2.73, 2.77, 2.81, 2.81, 2.84, 2.86, 2.9, 2.92]}, "next_atom_beyond_those_A": 3.59, "Voronoi_volume_A3": 15.7, "from_the_nearest_Ru_site_A": 0.12, "Bader_charge_e": 0.32}, "emptiest_Ru_site_before_it_was_emptied": {"height_A": 0.58, "neighbours_A": {"Ru": [2.49, 2.52, 2.54, 2.63, 2.68, 2.68, 2.74, 2.74, 2.78, 2.94, 3.2, 3.23]}, "next_atom_beyond_those_A": 3.66, "Voronoi_volume_A3": 14.6}, "nearest_atom_to_that_site_now_A": 2.36, "Zn_to_that_A": 3.55, "over_the_lowest_form_eV": {"r²SCAN": 0.03}}, {"form": "D", "Zn": {"height_A": 0.67, "neighbours_A": {"Ru": [2.51, 2.52, 2.53, 2.57, 2.65, 2.69, 2.71, 2.79, 2.83, 2.93]}, "next_atom_beyond_those_A": 3.35, "Voronoi_volume_A3": 14.8, "from_the_nearest_Ru_site_A": 0.13, "Bader_charge_e": 0.31}, "emptiest_Ru_site_before_it_was_emptied": {"height_A": 0.58, "neighbours_A": {"Ru": [2.49, 2.52, 2.54, 2.63, 2.68, 2.68, 2.74, 2.74, 2.78, 2.94, 3.2, 3.23]}, "next_atom_beyond_those_A": 3.66, "Voronoi_volume_A3": 14.6}, "nearest_atom_to_that_site_now_A": 2.34, "Zn_to_that_A": 4.71, "over_the_lowest_form_eV": {"r²SCAN": 0.04}}, {"form": "E", "Zn": {"height_A": 0.49, "neighbours_A": {"Ru": [2.53, 2.65, 2.7, 2.7, 2.74, 2.76, 2.82, 2.84, 3.0, 3.03, 3.2]}, "next_atom_beyond_those_A": 3.67, "Voronoi_volume_A3": 17.3, "from_the_nearest_Ru_site_A": 0.31, "Bader_charge_e": 0.33}, "emptiest_Ru_site_before_it_was_emptied": {"height_A": 0.58, "neighbours_A": {"Ru": [2.49, 2.52, 2.54, 2.63, 2.68, 2.68, 2.74, 2.74, 2.78, 2.94, 3.2, 3.23]}, "next_atom_beyond_those_A": 3.66, "Voronoi_volume_A3": 14.6}, "nearest_atom_to_that_site_now_A": 2.25, "Zn_to_that_A": 2.25, "over_the_lowest_form_eV": {"r²SCAN": 0.17}}, {"form": "F", "Zn": {"height_A": 1.67, "neighbours_A": {"Ru": [2.55, 2.59, 2.6, 2.61, 2.62, 2.63, 2.66, 2.71, 2.79, 2.93]}, "next_atom_beyond_those_A": 3.64, "Voronoi_volume_A3": 15.2, "from_the_nearest_Ru_site_A": 0.09, "Bader_charge_e": 0.27}, "emptiest_Ru_site_before_it_was_emptied": {"height_A": 1.21, "neighbours_A": {"Ru": [2.43, 2.57, 2.57, 2.61, 2.62, 2.67, 2.68, 2.68, 2.73, 2.92, 3.23]}, "next_atom_beyond_those_A": 3.66, "Voronoi_volume_A3": 14.2}, "nearest_atom_to_that_site_now_A": 2.22, "Zn_to_that_A": 2.62, "over_the_lowest_form_eV": {"r²SCAN": 0.26}}, {"form": "G", "Zn": {"height_A": 1.68, "neighbours_A": {"Ru": [2.57, 2.59, 2.61, 2.62, 2.62, 2.64, 2.66, 2.7, 2.71, 2.8, 2.91]}, "next_atom_beyond_those_A": 3.6, "Voronoi_volume_A3": 14.1, "from_the_nearest_Ru_site_A": 0.11, "Bader_charge_e": 0.31}, "emptiest_Ru_site_before_it_was_emptied": {"height_A": 0.58, "neighbours_A": {"Ru": [2.49, 2.52, 2.54, 2.63, 2.68, 2.68, 2.74, 2.74, 2.78, 2.94, 3.2, 3.23]}, "next_atom_beyond_those_A": 3.66, "Voronoi_volume_A3": 14.6}, "nearest_atom_to_that_site_now_A": 2.34, "Zn_to_that_A": 4.9, "over_the_lowest_form_eV": {"r²SCAN": 0.32}}, {"form": "H", "Zn": {"height_A": 1.24, "neighbours_A": {"Ru": [2.46, 2.55, 2.56, 2.63, 2.67, 2.7, 2.71, 2.75, 2.98]}, "next_atom_beyond_those_A": 3.39, "Voronoi_volume_A3": 15.9, "from_the_nearest_Ru_site_A": 0.15, "Bader_charge_e": 0.27}, "emptiest_Ru_site_before_it_was_emptied": {"height_A": 1.69, "neighbours_A": {"Ru": [2.49, 2.6, 2.63, 2.63, 2.63, 2.64, 2.66, 2.67, 2.67, 2.68, 2.94]}, "next_atom_beyond_those_A": 3.7, "Voronoi_volume_A3": 13.8}, "nearest_atom_to_that_site_now_A": 2.25, "Zn_to_that_A": 2.52, "over_the_lowest_form_eV": {"r²SCAN": 0.43}}, {"form": "I", "Zn": {"height_A": 0.61, "neighbours_A": {"Ru": [2.54, 2.55, 2.58, 2.65, 2.69, 2.7, 2.71, 2.86, 2.88, 2.88, 3.18, 3.29]}, "next_atom_beyond_those_A": 3.73, "Voronoi_volume_A3": 15.2, "from_the_nearest_Ru_site_A": 0.09, "Bader_charge_e": 0.32}, "emptiest_Ru_site_before_it_was_emptied": {"height_A": 1.69, "neighbours_A": {"Ru": [2.49, 2.6, 2.63, 2.63, 2.63, 2.64, 2.66, 2.67, 2.67, 2.68, 2.94]}, "next_atom_beyond_those_A": 3.7, "Voronoi_volume_A3": 13.8}, "nearest_atom_to_that_site_now_A": 2.23, "Zn_to_that_A": 5.02, "over_the_lowest_form_eV": {"r²SCAN": 0.66}}, {"form": "J", "Zn": {"height_A": 1.69, "neighbours_A": {"Ru": [2.56, 2.6, 2.61, 2.62, 2.63, 2.64, 2.64, 2.65, 2.75, 2.77, 2.93]}, "next_atom_beyond_those_A": 3.66, "Voronoi_volume_A3": 14.0, "from_the_nearest_Ru_site_A": 0.07, "Bader_charge_e": 0.27}, "emptiest_Ru_site_before_it_was_emptied": {"height_A": 2.03, "neighbours_A": {"Ru": [2.52, 2.57, 2.64, 2.66, 2.68, 2.68, 2.7, 2.73, 2.75, 2.77, 2.8, 3.2]}, "next_atom_beyond_those_A": 3.7, "Voronoi_volume_A3": 14.2}, "nearest_atom_to_that_site_now_A": 2.08, "Zn_to_that_A": 3.64, "over_the_lowest_form_eV": {"r²SCAN": 0.91}}], "lowest_form_over_the_lowest_state_of_Zn_here_eV": {"r²SCAN": 1.64, "PBEsol": 1.76, "RPBE": 1.54}, "main_hops": [{"hop": 1, "between_forms": ["E", "E"], "atoms_that_move_A": [["Zn", 1.95]], "Zn_at_the_top": {"height_A": 0.0, "neighbours_A": {"Ru": [2.53, 2.53, 2.61, 2.62, 2.66]}, "next_atom_beyond_those_A": 3.03, "Voronoi_volume_A3": 18.5, "Bader_charge_e": 0.38}, "top_over_its_two_ends_eV": {"r²SCAN": [0.22, 0.22]}, "top_over_the_lowest_form_eV": {"r²SCAN": 0.38}}, {"hop": 2, "between_forms": ["F", "H"], "atoms_that_move_A": [["Zn", 2.47]], "Zn_at_the_top": {"height_A": 1.2, "neighbours_A": {"Ru": [2.41, 2.45, 2.58, 2.59, 2.69, 2.81]}, "next_atom_beyond_those_A": 3.06, "Voronoi_volume_A3": 16.8, "Bader_charge_e": 0.36}, "top_over_its_two_ends_eV": {"r²SCAN": [0.42, 0.25]}, "top_over_the_lowest_form_eV": {"r²SCAN": 0.68}}, {"hop": 3, "between_forms": ["E", "I"], "atoms_that_move_A": [["Ru", 2.42]], "Ru_at_the_top": {"height_A": 0.84, "neighbours_A": {"Ru": [2.48, 2.49, 2.5, 2.63, 2.71, 2.72]}, "next_atom_beyond_those_A": 3.12, "Voronoi_volume_A3": 17.3, "Bader_charge_e": 0.05}, "top_over_its_two_ends_eV": {"r²SCAN": [1.03, 0.53]}, "top_over_the_lowest_form_eV": {"r²SCAN": 1.2}}, {"hop": 4, "between_forms": ["one that isn't listed", "A"], "atoms_that_move_A": [["Ru", 1.98]], "Ru_at_the_top": {"height_A": 0.97, "neighbours_A": {"Ru": [2.42, 2.54, 2.63, 2.74, 2.83, 3.03], "Zn": [2.61]}, "next_atom_beyond_those_A": 3.27, "Voronoi_volume_A3": 17.7, "Bader_charge_e": 0.02}, "top_over_the_lowest_form_eV": {"r²SCAN": 1.23}}, {"hop": 5, "between_forms": ["D", "I"], "atoms_that_move_A": [["Ru", 2.08]], "Ru_at_the_top": {"height_A": 0.3, "neighbours_A": {"Ru": [2.48, 2.53, 2.6, 2.63]}, "next_atom_beyond_those_A": 2.92, "Voronoi_volume_A3": 18.2, "Bader_charge_e": 0.13, "moment_muB": 0.92}, "top_over_its_two_ends_eV": {"r²SCAN": [1.22, 0.59]}, "top_over_the_lowest_form_eV": {"r²SCAN": 1.26}}, {"hop": 6, "between_forms": ["one that isn't listed", "one that isn't listed"], "atoms_that_move_A": [["Ru", 2.05]], "Ru_at_the_top": {"height_A": 0.93, "neighbours_A": {"Ru": [2.48, 2.49, 2.59, 2.59, 2.76, 2.82, 2.95]}, "next_atom_beyond_those_A": 3.19, "Voronoi_volume_A3": 17.5, "Bader_charge_e": 0.04}, "top_over_the_lowest_form_eV": {"r²SCAN": 1.43}}, {"hop": 7, "between_forms": ["J", "G"], "atoms_that_move_A": [["Ru", 2.0]], "Ru_at_the_top": {"height_A": 0.95, "neighbours_A": {"Ru": [2.49, 2.51, 2.62, 2.65, 2.65, 2.87, 2.95]}, "next_atom_beyond_those_A": 3.21, "Voronoi_volume_A3": 17.4, "Bader_charge_e": 0.05}, "top_over_its_two_ends_eV": {"r²SCAN": [0.53, 1.12]}, "top_over_the_lowest_form_eV": {"r²SCAN": 1.44}}], "lowest_route_along_[1-100]": {"hops_in_a_repeat": 16, "repeat_A": {"[1-100]": 4.68, "[11-2-2]": 0.0}, "highest_hop": 5, "migration_barrier_eV": {"r²SCAN": 1.26, "PBEsol": 1.27, "RPBE": 1.2}}, "lowest_route_along_[11-2-2]": {"hops_in_a_repeat": 22, "repeat_A": {"[1-100]": 2.34, "[11-2-2]": 5.88}, "highest_hop": 7, "migration_barrier_eV": {"r²SCAN": 1.44, "PBEsol": 1.48, "RPBE": 1.37}}}, {"defect": "Zn as an interstitial, or on a site beside an interstitial Ru atom", "searched": {"PET-MAD": {"starts": 166, "forms": 59, "paths": 1624}, "r²SCAN": {"forms": 27, "paths": 17, "further_tops_looked_at": 29}}, "forms": [{"form": "A", "Zn": {"height_A": 0.44, "neighbours_A": {"Ru": [2.39, 2.39, 2.41, 2.42, 2.59, 2.66, 2.7, 2.7, 2.85]}, "next_atom_beyond_those_A": 3.34, "Voronoi_volume_A3": 13.5, "from_the_nearest_Ru_site_A": 1.39, "Bader_charge_e": 0.21}, "host_atoms_well_off_their_sites": 2, "over_the_lowest_form_eV": {"r²SCAN": 0.0}}, {"form": "B", "Zn": {"height_A": 0.13, "neighbours_A": {"Ru": [2.47, 2.55, 2.56, 2.57, 2.58, 2.6, 2.7, 2.73, 2.75, 2.85]}, "next_atom_beyond_those_A": 3.26, "Voronoi_volume_A3": 14.1, "from_the_nearest_Ru_site_A": 0.92, "Bader_charge_e": 0.27}, "Ru_atom_farthest_off_a_site": {"height_A": 0.09, "neighbours_A": {"Ru": [2.31, 2.37, 2.48, 2.55, 2.58, 2.64, 2.66, 2.72, 2.91]}, "next_atom_beyond_those_A": 3.2, "Voronoi_volume_A3": 13.6, "from_the_nearest_Ru_site_A": 1.35}, "Zn_to_that_A": 4.84, "host_atoms_well_off_their_sites": 2, "over_the_lowest_form_eV": {"r²SCAN": 0.01}}, {"form": "C", "Zn": {"height_A": 0.06, "neighbours_A": {"Ru": [2.35, 2.4, 2.41, 2.53, 2.56, 2.57, 2.65, 2.65, 2.88]}, "next_atom_beyond_those_A": 3.38, "Voronoi_volume_A3": 13.3, "from_the_nearest_Ru_site_A": 1.54, "Bader_charge_e": 0.2}, "host_atoms_well_off_their_sites": 2, "over_the_lowest_form_eV": {"r²SCAN": 0.01}}, {"form": "D", "Zn": {"height_A": 1.88, "neighbours_A": {"Ru": [2.5, 2.53, 2.57, 2.6, 2.6, 2.61, 2.64, 2.65, 2.66, 2.72]}, "next_atom_beyond_those_A": 3.2, "Voronoi_volume_A3": 13.6, "from_the_nearest_Ru_site_A": 0.2, "Bader_charge_e": 0.28}, "Ru_atom_farthest_off_a_site": {"height_A": 0.11, "neighbours_A": {"Ru": [2.36, 2.37, 2.5, 2.54, 2.54, 2.68, 2.7, 2.71, 2.93]}, "next_atom_beyond_those_A": 3.1, "Voronoi_volume_A3": 13.8, "from_the_nearest_Ru_site_A": 1.24}, "Zn_to_that_A": 3.58, "host_atoms_well_off_their_sites": 3, "over_the_lowest_form_eV": {"r²SCAN": 0.01}}], "lowest_form_over_the_lowest_state_of_Zn_here_eV": {"r²SCAN": 1.72, "PBEsol": 1.73, "RPBE": 1.65}, "main_hops": [{"hop": 1, "between_forms": ["one that isn't listed", "one that isn't listed"], "atoms_that_move_A": [["Zn", 1.31], ["Ru", 1.05], ["Ru", 1.05]], "Zn_at_the_top": {"height_A": 0.03, "neighbours_A": {"Ru": [2.34, 2.34, 2.35, 2.35, 2.42, 2.44, 2.56, 2.58, 2.83, 2.91]}, "next_atom_beyond_those_A": 3.84, "Voronoi_volume_A3": 11.4, "Bader_charge_e": 0.16}, "top_over_the_lowest_form_eV": {"r²SCAN": 0.38}}, {"hop": 2, "between_forms": ["A", "A"], "atoms_that_move_A": [["Zn", 2.12], ["Ru", 1.02], ["Ru", 1.02]], "Zn_at_the_top": {"height_A": 0.0, "neighbours_A": {"Ru": [2.37, 2.45, 2.45, 2.52, 2.52, 2.76, 2.76]}, "next_atom_beyond_those_A": 3.31, "Voronoi_volume_A3": 15.2, "Bader_charge_e": 0.24}, "top_over_its_two_ends_eV": {"r²SCAN": [0.39, 0.39]}, "top_over_the_lowest_form_eV": {"r²SCAN": 0.39}}, {"hop": 3, "between_forms": ["one that isn't listed", "one that isn't listed"], "atoms_that_move_A": [["Ru", 1.8], ["Ru", 1.62], ["Ru", 1.18], ["Ru", 1.17], ["Ru", 1.06]], "Ru_at_the_top": {"height_A": 0.02, "neighbours_A": {"Ru": [2.37, 2.41, 2.42, 2.43, 2.52, 2.63, 2.68, 2.72, 2.97]}, "next_atom_beyond_those_A": 3.17, "Voronoi_volume_A3": 13.2, "Bader_charge_e": -0.05}, "top_over_the_lowest_form_eV": {"r²SCAN": 0.93}}, {"hop": 4, "between_forms": ["C", "A"], "atoms_that_move_A": [["Zn", 2.71], ["Ru", 2.05]], "Zn_at_the_top": {"height_A": 0.4, "neighbours_A": {"Ru": [2.35, 2.35, 2.4, 2.46, 2.46, 2.47]}, "next_atom_beyond_those_A": 2.74, "Voronoi_volume_A3": 13.8, "Bader_charge_e": 0.22}, "top_over_its_two_ends_eV": {"r²SCAN": [1.03, 1.04]}, "top_over_the_lowest_form_eV": {"r²SCAN": 1.04}}], "lowest_route_along_[1-100]": {"hops_in_a_repeat": 4, "repeat_A": {"[1-100]": 4.68, "[11-2-2]": 0.0}, "highest_hop": 2, "migration_barrier_eV": {"r²SCAN": 0.39, "PBEsol": 0.42, "RPBE": 0.42}}, "lowest_route_along_[11-2-2]": {"highest_hop": 4, "migration_barrier_eV": {"r²SCAN": 1.04, "PBEsol": 1.07, "RPBE": 0.97}}}], "result": {"in the perfect crystal": {"carried_in_r²SCAN_by": "Zn in place of Ru, with one Ru vacancy", "activation_energy_eV": {"r²SCAN": 4.71, "PBEsol": 4.98, "RPBE": 4.4}}, "along [1-100]": {"carried_in_r²SCAN_by": "Zn as an interstitial, or on a site beside an interstitial Ru atom", "activation_energy_eV": {"r²SCAN": 2.11, "PBEsol": 2.14, "RPBE": 2.07}}, "along [11-2-2]": {"carried_in_r²SCAN_by": "Zn as an interstitial, or on a site beside an interstitial Ru atom", "activation_energy_eV": {"r²SCAN": 2.76, "PBEsol": 2.8, "RPBE": 2.62}}, "easiest_top_over_the_lowest_state_in_the_perfect_crystal_eV": {"r²SCAN": 1.2, "PBEsol": 1.22, "RPBE": 1.18}, "easiest_direction_less_the_perfect_crystal_eV": {"r²SCAN": -2.6, "PBEsol": -2.84, "RPBE": -2.34}, "with_the_segregation_energy_counted": {"about": "That difference plus the segregation energy is the change in the activation energy of the flux of Zn, while it's dilute and in equilibrium with the perfect crystal. A strongly bound one soon fills its sites, and then gains less.", "easiest_direction_less_the_perfect_crystal_eV": {"r²SCAN": -3.52, "PBEsol": -3.76, "RPBE": -3.23}, "agreement": "The methods agree on the sign. In r²SCAN, PBEsol and RPBE that flux has a lower activation energy along the boundary. They span 0.53 eV, or 14% of the largest."}, "log10_rates": {"about": "The common logarithm of (kT/h) exp(−E/kT), per second, with that activation energy as E. The prefactor is assumed, and entropies and correlation are left out, so it may be off by a few powers of ten.", "at_100_C": {"easiest direction": {"r²SCAN": -15.6, "PBEsol": -16.0, "RPBE": -15.1, "spread": 0.9}, "perfect crystal": {"r²SCAN": -50.7, "PBEsol": -54.4, "RPBE": -46.5, "spread": 7.9}}, "at_400_C": {"easiest direction": {"r²SCAN": -2.7, "PBEsol": -2.9, "RPBE": -2.4, "spread": 0.5}, "perfect crystal": {"r²SCAN": -22.1, "PBEsol": -24.1, "RPBE": -19.8, "spread": 4.3}}}}, "structures": {"of": "Zn as an interstitial, or on a site beside an interstitial Ru atom, at the boundary, relaxed in r²SCAN", "cell_A": [[7.0255, -5.8839, 0.0], [7.0255, 5.8839, 0.0], [0.0, 0.0, 26.038]], "boundary_at_z_A": 13.02, "symbols": "Ru Ru Ru Ru Ru Ru Ru Ru Ru Ru Ru Ru Ru Ru Ru Ru Ru Ru Ru Ru Ru Ru Ru Ru Ru Ru Ru Ru Ru Ru Ru Ru Ru Ru Ru Ru Ru Ru Ru Ru Ru Ru Ru Ru Ru Ru Ru Ru Ru Ru Ru Ru Ru Ru Ru Ru Ru Ru Ru Ru Ru Ru Ru Ru Ru Ru Ru Ru Ru Ru Ru Ru Ru Ru Ru Ru Ru Ru Ru Ru Ru Ru Ru Ru Ru Ru Ru Ru Ru Ru Ru Ru Ru Ru Ru Ru Ru Ru Ru Ru Ru Ru Ru Ru Ru Ru Ru Ru Ru Ru Ru Ru Ru Ru Ru Ru Ru Ru Ru Ru Ru Ru Ru Ru Ru Ru Ru Ru Ru Ru Ru Ru Ru Ru Ru Ru Ru Ru Ru Ru Ru Ru Ru Ru Ru Ru Ru Ru Ru Ru Ru Ru Ru Ru Ru Ru Zn", "lowest_form_A": [[2.34, 2.72, 0.0], [1.21, 0.24, 0.58], [-0.11, 3.74, 1.21], [3.74, 1.25, 1.69], [0.95, 1.25, 24.35], [0.11, 3.74, 24.83], [3.48, 0.24, 25.46], [7.02, 2.72, 0.0], [5.89, 0.24, 0.58], [4.57, 3.74, 1.21], [8.42, 1.25, 1.69], [5.63, 1.25, 24.35], [4.79, 3.74, 24.83], [8.16, 0.24, 25.46], [11.71, 2.72, 0.0], [10.58, 0.24, 0.58], [9.26, 3.74, 1.21], [13.1, 1.25, 1.69], [10.31, 1.25, 24.35], [9.48, 3.74, 24.83], [12.84, 0.24, 25.46], [2.17, 4.59, 2.01], [1.38, 2.13, 2.54], [-0.17, 5.55, 3.06], [-0.96, 3.1, 3.57], [-0.16, 0.6, 4.06], [1.39, 4.01, 4.51], [2.17, 1.54, 5.0], [-0.94, 4.95, 5.5], [-0.16, 2.48, 5.98], [3.74, -0.01, 6.46], [2.18, 3.42, 6.95], [1.41, 0.93, 7.44], [-0.16, 4.33, 7.95], [3.73, 1.87, 8.38], [2.2, 5.26, 8.92], [1.41, 2.79, 9.37], [2.2, 0.32, 9.86], [-0.94, 3.74, 10.43], [-0.13, 1.25, 10.84], [1.39, 4.62, 11.36], [2.19, 2.16, 11.77], [-1.15, 5.65, 12.4], [-0.02, 3.08, 13.03], [1.1, 5.61, 13.63], [2.34, 2.12, 14.26], [-1.36, 4.67, 14.72], [0.13, 1.34, 15.23], [0.97, 3.78, 15.62], [2.44, 0.34, 16.17], [3.28, 2.79, 16.66], [2.51, 5.28, 17.1], [0.94, 1.89, 17.66], [0.16, 4.35, 18.1], [3.28, 0.93, 18.6], [2.5, 3.41, 19.08], [0.94, 0.01, 19.57], [0.15, 2.48, 20.06], [0.94, 4.96, 20.54], [2.51, 1.55, 21.04], [-1.4, 4.01, 21.53], [0.16, 0.61, 21.98], [0.96, 3.1, 22.46], [0.17, 5.55, 22.97], [3.3, 2.13, 23.5], [2.51, 4.59, 24.02], [6.86, 4.59, 2.02], [6.06, 2.12, 2.54], [4.51, 5.55, 3.06], [3.73, 3.1, 3.58], [4.53, 0.6, 4.06], [6.08, 4.01, 4.51], [6.86, 1.53, 5.01], [3.74, 4.96, 5.5], [4.53, 2.47, 5.98], [8.42, -0.0, 6.48], [6.88, 3.39, 6.95], [6.09, 0.92, 7.45], [4.52, 4.34, 7.95], [8.44, 1.85, 8.45], [6.88, 5.28, 8.86], [6.11, 2.79, 9.36], [6.89, 0.31, 9.91], [3.74, 3.74, 10.47], [4.57, 1.23, 10.7], [6.09, 4.68, 11.18], [6.93, 2.15, 11.79], [3.71, 5.64, 12.44], [4.46, 2.06, 12.93], [6.13, 6.42, 13.14], [7.15, 2.11, 14.27], [3.28, 4.56, 14.68], [4.83, 1.22, 15.26], [5.62, 3.69, 15.82], [7.18, 0.34, 16.16], [7.98, 2.8, 16.64], [7.17, 5.29, 17.13], [5.62, 1.87, 17.65], [4.82, 4.35, 18.14], [7.97, 0.92, 18.58], [7.19, 3.41, 19.08], [5.63, -0.01, 19.57], [4.84, 2.48, 20.07], [5.63, 4.96, 20.54], [7.2, 1.55, 21.03], [3.29, 4.02, 21.53], [4.84, 0.61, 21.98], [5.64, 3.1, 22.46], [4.86, 5.55, 22.98], [7.99, 2.13, 23.5], [7.19, 4.59, 24.03], [11.54, 4.59, 2.01], [10.74, 2.12, 2.54], [9.2, 5.55, 3.06], [8.41, 3.1, 3.58], [9.21, 0.6, 4.06], [10.76, 4.0, 4.51], [11.54, 1.54, 5.0], [8.43, 4.95, 5.5], [9.21, 2.47, 5.99], [13.1, -0.01, 6.47], [11.55, 3.39, 6.96], [10.77, 0.92, 7.46], [9.21, 4.34, 7.94], [13.1, 1.86, 8.42], [11.56, 5.24, 8.87], [10.75, 2.78, 9.4], [11.53, 0.33, 9.88], [8.44, 3.73, 10.42], [9.22, 1.26, 10.98], [10.77, 4.65, 11.3], [11.59, 2.16, 11.8], [8.38, 5.56, 12.26], [9.39, 3.12, 13.05], [10.42, 5.56, 13.72], [11.72, 2.3, 14.27], [7.92, 4.7, 14.68], [9.51, 1.27, 15.08], [10.24, 3.78, 15.65], [11.87, 0.33, 16.07], [12.63, 2.81, 16.67], [11.85, 5.27, 17.15], [10.32, 1.86, 17.59], [9.52, 4.34, 18.11], [12.64, 0.93, 18.56], [11.86, 3.4, 19.09], [10.3, 0.0, 19.55], [9.52, 2.48, 20.05], [10.31, 4.96, 20.54], [11.88, 1.54, 21.03], [7.98, 4.01, 21.53], [9.52, 0.61, 21.98], [10.33, 3.1, 22.46], [9.54, 5.55, 22.97], [12.67, 2.13, 23.49], [11.88, 4.59, 24.03], [12.67, -1.82, 13.46]], "top_of_the_easiest_route_A": [[2.34, 2.72, 0.0], [1.21, 0.24, 0.58], [-0.11, 3.74, 1.21], [3.74, 1.25, 1.69], [0.95, 1.25, 24.35], [0.11, 3.74, 24.83], [3.48, 0.24, 25.46], [7.02, 2.72, 0.0], [5.89, 0.24, 0.58], [4.57, 3.74, 1.21], [8.42, 1.25, 1.69], [5.63, 1.25, 24.35], [4.79, 3.74, 24.83], [8.16, 0.24, 25.46], [11.71, 2.72, 0.0], [10.58, 0.24, 0.58], [9.26, 3.74, 1.21], [13.1, 1.25, 1.69], [10.31, 1.25, 24.35], [9.48, 3.74, 24.83], [12.84, 0.24, 25.46], [2.18, 4.59, 2.02], [1.39, 2.13, 2.54], [-0.16, 5.55, 3.06], [-0.94, 3.1, 3.57], [-0.14, 0.6, 4.06], [1.41, 4.01, 4.51], [2.2, 1.55, 5.0], [-0.91, 4.96, 5.5], [-0.12, 2.48, 5.98], [3.77, -0.01, 6.46], [2.22, 3.42, 6.95], [1.45, 0.93, 7.44], [-0.11, 4.33, 7.93], [3.78, 1.89, 8.39], [2.27, 5.27, 8.95], [1.46, 2.8, 9.39], [2.26, 0.33, 9.86], [-0.84, 3.76, 10.38], [-0.07, 1.25, 10.88], [1.46, 4.65, 11.41], [2.29, 2.18, 11.79], [-1.01, 5.52, 12.27], [-0.03, 3.04, 13.03], [0.95, 5.56, 13.79], [2.35, 2.14, 14.24], [-1.44, 4.66, 14.73], [0.1, 1.3, 15.18], [0.87, 3.73, 15.64], [2.38, 0.32, 16.16], [3.2, 2.78, 16.68], [2.44, 5.28, 17.18], [0.88, 1.87, 17.66], [0.11, 4.35, 18.11], [3.23, 0.92, 18.6], [2.46, 3.4, 19.09], [0.9, 0.0, 19.56], [0.11, 2.47, 20.06], [0.91, 4.96, 20.54], [2.48, 1.54, 21.04], [-1.42, 4.01, 21.53], [0.13, 0.6, 21.98], [0.94, 3.1, 22.46], [0.16, 5.55, 22.98], [3.3, 2.13, 23.5], [2.5, 4.59, 24.02], [6.86, 4.59, 2.01], [6.07, 2.13, 2.54], [4.53, 5.55, 3.06], [3.74, 3.1, 3.58], [4.55, 0.61, 4.05], [6.1, 4.01, 4.51], [6.88, 1.54, 5.0], [3.77, 4.96, 5.5], [4.56, 2.48, 5.98], [8.46, -0.0, 6.48], [6.91, 3.4, 6.95], [6.13, 0.92, 7.43], [4.57, 4.34, 7.94], [8.48, 1.87, 8.38], [6.93, 5.28, 8.86], [6.16, 2.78, 9.36], [6.98, 0.31, 9.88], [3.83, 3.72, 10.43], [4.62, 1.19, 10.7], [6.25, 4.62, 11.2], [7.01, 2.14, 11.8], [3.33, 6.28, 12.88], [4.68, 1.79, 13.02], [6.03, 6.28, 13.16], [7.07, 2.18, 14.25], [3.11, 4.63, 14.84], [4.74, 1.2, 15.34], [5.53, 3.72, 15.61], [7.1, 0.34, 16.18], [7.91, 2.81, 16.65], [7.1, 5.27, 17.09], [5.58, 1.9, 17.65], [4.79, 4.34, 18.1], [7.92, 0.94, 18.6], [7.15, 3.42, 19.09], [5.6, -0.01, 19.58], [4.8, 2.48, 20.06], [5.59, 4.96, 20.54], [7.17, 1.55, 21.04], [3.27, 4.01, 21.53], [4.82, 0.61, 21.99], [5.62, 3.1, 22.46], [4.84, 5.55, 22.98], [7.98, 2.13, 23.5], [7.19, 4.59, 24.02], [11.55, 4.59, 2.01], [10.75, 2.13, 2.54], [9.21, 5.55, 3.06], [8.43, 3.1, 3.57], [9.23, 0.6, 4.06], [10.78, 4.01, 4.51], [11.56, 1.54, 5.0], [8.46, 4.96, 5.49], [9.25, 2.47, 5.98], [13.14, -0.01, 6.47], [11.59, 3.39, 6.95], [10.82, 0.91, 7.48], [9.25, 4.35, 7.93], [13.16, 1.85, 8.43], [11.6, 5.25, 8.87], [10.82, 2.79, 9.38], [11.6, 0.34, 9.95], [8.49, 3.73, 10.4], [9.26, 1.3, 10.86], [10.8, 4.66, 11.31], [11.72, 2.26, 11.76], [8.41, 5.56, 12.24], [9.39, 3.04, 13.01], [10.37, 5.52, 13.77], [11.7, 2.26, 14.28], [7.9, 4.65, 14.63], [9.43, 1.25, 15.16], [10.2, 3.76, 15.66], [11.82, 0.34, 16.09], [12.59, 2.79, 16.66], [11.81, 5.25, 17.17], [10.26, 1.86, 17.61], [9.47, 4.33, 18.11], [12.6, 0.92, 18.56], [11.82, 3.39, 19.09], [10.28, -0.0, 19.57], [9.49, 2.48, 20.06], [10.28, 4.96, 20.54], [11.86, 1.54, 21.04], [7.95, 4.01, 21.53], [9.51, 0.6, 21.98], [10.31, 3.1, 22.46], [9.53, 5.55, 22.98], [12.66, 2.13, 23.5], [11.87, 4.59, 24.03], [11.7, -1.72, 13.02]]}, "run_times": ["search for forms and paths on the learned potential PET-MAD, 28 runs (95 to 157 atoms): 2 to 3,648 s each on 8 vCPUs (AMD EPYC, Intel Xeon).", "search for forms and paths on the learned potential PET-MAD, 2 runs (155 to 157 atoms): 4,301 to 5,189 s each on 16 vCPUs (AMD EPYC).", "force constants on the learned potential PET-MAD, from which DFT's optimiser starts, 34 runs (155 to 157 atoms): 43 to 374 s each on 8 vCPUs (AMD EPYC, Intel Xeon).", "r²SCAN relaxations of forms, paths and saddles in the DFT code, 38 runs (155 to 157 atoms): 16 to 214 s each on one H100.", "r²SCAN single point, with a search for lower electronic states, in the DFT code, 26 runs (155 to 157 atoms): 45 to 69 s each on one H100.", "PBEsol stresses of the perfect crystal, for its lattice, in the DFT code (2 atoms): 13 s on 16 vCPUs (AMD EPYC).", "PBEsol single point, with a search for lower electronic states, in the DFT code, 13 runs (155 to 157 atoms): 26 to 37 s each on one H100.", "RPBE stresses of the perfect crystal, for its lattice, in the DFT code (2 atoms): 13 s on 16 vCPUs (AMD EPYC).", "RPBE single point, with a search for lower electronic states, in the DFT code, 12 runs (155 to 157 atoms): 26 to 39 s each on one H100.", "r²SCAN single point, with a search for lower electronic states, in the DFT code (155 atoms): 2,298 s on 16 vCPUs (Intel Xeon 6975P-C).", "RPBE single point, with a search for lower electronic states, in the DFT code (156 atoms): 25 s on one H200.", "r²SCAN relaxations of forms, paths and saddles in the DFT code, 10 runs (95 to 96 atoms): 195 to 823 s each on 8 vCPUs (AMD EPYC 9755, Intel Xeon).", "r²SCAN single point, with a search for lower electronic states, in the DFT code, 6 runs (95 to 96 atoms): 676 to 1,959 s each on 8 vCPUs (AMD EPYC, AMD EPYC 9755).", "PBEsol single point, with a search for lower electronic states, in the DFT code, 4 runs (95 to 96 atoms): 238 to 548 s each on 8 vCPUs (AMD EPYC, AMD EPYC 9755, Intel Xeon).", "RPBE single point, with a search for lower electronic states, in the DFT code, 4 runs (95 to 96 atoms): 251 to 640 s each on 8 vCPUs (AMD EPYC, AMD EPYC 9755, Intel Xeon)."]}